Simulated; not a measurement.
{"formula": "Sr2Pd4Zn5", "space_group": "Fmmm", "property": "relaxed structure and formation energy", "method": {"name": "r²SCAN", "program": "dft", "known_error": "On alloys and other crystals with few anions or none in our tests, it missed measured formation enthalpies by 0.05 eV per atom and volumes by 1.5% on average. Its competing phases and elements may have used any of our builds. Put on one zero, their energies agreed within 0.13 meV per atom in nine of ten, but about one magnetic run in fifty ended in another state."}, "notes": ["A learned potential took the relaxation's first steps, and DFT finished it. No distortion of lower symmetry was looked for, except any that an order of spins or orbitals brings, so the crystal may be unstable against one.", "The hull is built from a list of measured and predicted phases of these elements, in the same method. Most of those were relaxed by a learned potential and then loosely by DFT, which in a few left the potential's cell as it was.", "In our tests the cohesive energies of 22 transition metals missed by 0.4 eV per atom on average, and a compound carries its elements' errors in proportion.", "The states at the Fermi level are averaged over about 0.1 eV.", "A label such as Zn1 counts that element's sites, in the structure's order.", "The formation energy is relative to fcc Sr (ferromagnetic in r²SCAN, unlike the real metal; the moments lower that metal by about 8 meV per Sr atom), fcc Pd (ferromagnetic in r²SCAN, unlike the real metal; the moments lower that metal by about 10 meV per Pd atom) and hcp Zn.", "Our list of phases has no other structure of this formula, so none was compared."], "structure": {"cell": {"a": 5.514, "b": 9.791, "c": 15.89}, "sites": [["Sr", "8i", 0, 0, 0.3549], ["Pd", "16m", 0, 0.163, 0.1252], ["Zn", "4a", 0, 0, 0], ["Zn", "8e", 0.25, 0.25, 0], ["Zn", "8f", 0.25, 0.25, 0.25]], "relaxed_in": "r²SCAN", "before_relaxation": {"source": "a calculated one from the Alexandria database", "space_group": "Fmmm", "cell": {"a": 5.59, "b": 9.832, "c": 16.108}, "sites": [["Sr", "8i", 0, 0, 0.3553], ["Pd", "16m", 0, 0.162, 0.1258], ["Zn", "4a", 0, 0, 0], ["Zn", "8e", 0.25, 0.25, 0], ["Zn", "8f", 0.25, 0.25, 0.25]]}}, "values": {"formation_energy_eV_per_atom": -0.557, "energy_above_hull_meV_per_atom": 26, "cohesive_energy_eV_per_atom": 3.04, "band_gap_eV": 0.0, "states_at_fermi_level_per_eV_per_atom": 0.29, "unenhanced_sommerfeld_coefficient_mJ_per_K2_per_mol_of_atoms": 0.69, "density_g_per_cm3": 7.18, "volume_Å3_per_atom": 19.5, "magnetic_order": "none", "dimensions_of_bonding": 3, "is_polar": false, "nearest_neighbours_Å": {"Pd–Zn": 2.55, "Sr–Pd": 3.2}, "neighbours": {"Sr": "6 Pd (4 at 3.20 and 2 at 3.31 Å) and 10 Zn (4 at 3.27, 2 at 3.59 and 4 at 3.63 Å)", "Pd": "5 Zn (1 at 2.55, 2 at 2.56 and 2 at 2.57 Å), 3 Pd (1 at 3.19 and 2 at 3.24 Å) and 3 Sr (2 at 3.20 and 1 at 3.31 Å)", "Zn1": "4 Pd at 2.55 Å, 4 Zn at 2.81 Å and 4 Sr at 3.59 Å", "Zn2": "4 Pd at 2.57 Å, 4 Zn (2 at 2.76 and 2 at 2.81 Å) and 4 Sr at 3.63 Å", "Zn3": "4 Pd at 2.56 Å, 2 Zn at 2.76 Å and 4 Sr at 3.27 Å"}, "lowest_mixture_of_other_formulas": [{"formula": "SrPd2Zn3", "space_group": "P6/mmm", "share_of_atoms": 0.727, "formation_energy_eV_per_atom": -0.561, "structure_is_by_analogy": true}, {"formula": "SrPd3Zn2", "space_group": "P6/mmm", "share_of_atoms": 0.182, "formation_energy_eV_per_atom": -0.676, "structure_is_from": "Alexandria"}, {"formula": "SrPdZn", "space_group": "P6_3/mmc", "share_of_atoms": 0.091, "formation_energy_eV_per_atom": -0.573, "structure_is_from": "Alexandria"}], "energy_above_that_mixture_meV_per_atom": 26}, "notes_on_the_results": {"notes": ["The relaxed crystal is itself among the listed phases, one from Alexandria.", "No lower state came from starting with parallel spins.", "Its electrons could fill whole bands, but these overlap the next by at least 1.01 eV."]}, "run_times": {"relaxation_and_ground_state": ["The learned potential PET-MAD, first guess at the structure, which DFT may not use (11 atoms): 18 s on 4 vCPUs (Intel Xeon).", "r²SCAN single point, 4 runs (11 atoms): from 13 s (48 k-points, spin-polarised) to 25 s (192 k-points, spin-polarised, light settings) on 4 vCPUs (AMD EPYC), summing to 76 s.", "r²SCAN single point (11 atoms, 500 k-points): 10 s on 16 vCPUs (AMD EPYC).", "r²SCAN relaxation (11 atoms, 192 k-points, 6 steps): 12 s on 16 vCPUs (AMD EPYC).", "r²SCAN single point with band energies (11 atoms, 240 k-points, bands at 200 k-points): 21 s on 16 vCPUs (AMD EPYC).", "Together these used 18 vCPU-minutes."]}}